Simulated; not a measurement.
{"formula": "Ti2PdZn3", "space_group": "Fmmm", "property": "magnetic ground state among collinear orders", "method": {"name": "r²SCAN", "program": "dft", "known_error": "On metals with no moment on V to Ni or in an f shell in our tests, it told rightly whether a magnet has a net moment or is an antiferromagnet in 4 of 7, gave moments to 7 of 18 that have no magnetic order, and made weak magnets' moments several times too large. Its competing phases and elements may have used any of our builds. Put on one zero, their energies agreed within 0.13 meV per atom in nine of ten, but about one magnetic run in fifty ended in another state."}, "notes": ["The moments are spins alone, and a site's is that within a sphere whose radius is about 0.4 of its atom's shortest bond.", "A label such as Ti1 counts that element's sites, in the structure's order."], "caution": "Some of these results are doubtful; see the notes after them.", "values": {"magnetic_order": "antiferromagnetic", "kind_of_order_is_decided_in_this_method": true, "net_moment_μB_per_formula_unit": 0.0, "site_moments_μB": {"Ti1": [0.47, -0.47], "Ti2": [0.53, -0.53]}, "list_of_orders": [{"order": "the ground state's order (spins opposed in half of the Ti1–Ti1 pairs at 2.66 Å and all of the Ti2–Ti2 pairs at 2.70 Å)", "energy_meV_per_magnetic_atom": -4.9}, {"order": "parallel spins (no moment on Ti)", "energy_meV_per_magnetic_atom": 0}]}, "structure": {"cell": {"a": 5.448, "b": 8.699, "c": 15.03}, "sites": [["Ti", "8f", 0.25, 0.25, 0.25], ["Ti", "8g", 0.2405, 0, 0], ["Pd", "8i", 0, 0, 0.1673], ["Zn", "8i", 0, 0, 0.3365], ["Zn", "16m", 0, 0.2463, 0.418]], "relaxed_in": "r²SCAN", "starting_structure": "a calculated one from the Alexandria database"}, "ground_state": {"method": "r²SCAN", "program": "dft", "energy_above_hull_meV_per_atom": 54}, "notes_on_the_results": {"notes": ["By their coarse meshes of k-points, the list's energies can be several meV off.", "Spins are parallel out to 2.62 Å, and opposed in half of the Ti1–Ti1 pairs at 2.72 Å and in all of the Ti2–Ti2 pairs at 2.83 Å. Only some starts reach its moments, and DFT often gives such a metal moments that the real one lacks, so this one's may not be real.", "This is the lowest state found from 11 collinear starts. The list's distances and energies, per Ti, are from rougher runs with fewer k-points, on the structure relaxed from parallel spins. With the two compared states relaxed and with the full k-points, this state lies 14.1 meV per Ti below parallel spins.", "In its magnetic order, a distortion shifts atoms by up to 0.03 Å, which is averaged out in the structure that is given."]}}